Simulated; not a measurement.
{"formula": "Na3CrV2Se6", "space_group": "C2/m", "property": "Bader charges", "method": {"name": "r²SCAN, with Bader's analysis of the density", "program": "our DFT code", "known_error": "In our tests on over 100 crystals, our DFT code's and VASP's mean charges of an element differed by 0.01 e in the median, and by about 0.3 e at most, in perchlorates, where our DFT code's match a calculation with all the electrons."}, "notes": ["A Bader charge is not an oxidation state: in a salt it's usually smaller, and in an alloy it also counts how the atoms share the space.", "Our own script averages the atoms' charges, and gives any maximum of the density on a bond between two like atoms of a non-metal or metalloid to those atoms.", "The remaining notes are on the crystal's structure and ground state.", "r²SCAN can choose the wrong magnetic order, or give one to a crystal that really has none."], "caution": "The crystal's structure or ground state is in some doubt; see the notes after the results.", "values": {"mean_charges_e": {"Na": 0.85, "Cr": 1.28, "V": 1.44, "Se": -1.12}, "mean_basin_volumes_Å3": {"Na": 9.3, "Cr": 10.8, "V": 10.9, "Se": 31.7}}, "structure": {"cell": {"a": 6.539, "b": 11.224, "c": 7.171, "beta": 107.68}, "sites": [["Na", "2a", 0, 0, 0], ["Na", "4g", 0, 0.3306, 0], ["Cr", "2d", 0, 0.5, 0.5], ["V", "4h", 0, 0.1624, 0.5], ["Se", "4i", 0.2412, 0, 0.7088], ["Se", "8j", 0.2317, 0.334, 0.7052]], "relaxed_in": "r²SCAN", "starting_structure": "a calculated one from the Alexandria database"}, "ground_state": {"method": "r²SCAN", "program": "our DFT code", "energy_above_hull_meV_per_atom": 3, "magnetic_order": "ferromagnetic", "kind_of_order_is_decided_in_this_method": false}, "notes_on_the_results": {"notes": ["The remaining notes are on the crystal's structure and ground state.", "The magnetic order is undecided, since the lowest states are too close to rank with confidence.", "Calculated moments can open a gap as narrow as this crystal's in one that is really a metal, as r²SCAN's do in TaSe₂, though a real gap may also be wider."]}, "run_times": {"this_property": ["Our DFT code, r²SCAN single point with Bader charges (12 atoms, 8×8×8 k-mesh, spin-polarised): 77 s on 16 vCPUs (AMD EPYC)."]}}